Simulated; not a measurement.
{"formula": "CaIr2Si2", "space_group": "P4/nmm", "property": "relaxed structure and formation energy", "method": {"name": "r²SCAN", "program": "our DFT code", "known_error": "On alloys and other crystals with few anions or none in our tests, it missed measured formation enthalpies by 0.05 eV per atom and volumes by 1.5% on average. Its competing phases and elements may have used any of our builds. Put on one zero, their energies agreed within 0.13 meV per atom in nine of ten, but about one magnetic run in fifty ended in another state."}, "notes": ["A learned potential took the relaxation's first steps, and DFT finished it. No distortion of lower symmetry was looked for, except any that an order of spins or orbitals brings, so the crystal may be unstable against one.", "The values with spin–orbit coupling rest on a further run, with no atom moved. All the others leave it out. In our tests on six compounds, our DFT code and VASP differed by 0.01 eV per atom on average in the coupling's effect on the formation energy.", "The hull is built from a list of measured and predicted phases of these elements, in the same method. Most of those were relaxed by a learned potential and then loosely by DFT, which in a few left the potential's cell as it was.", "In our tests the cohesive energies of 22 transition metals missed by 0.4 eV per atom on average, and a compound carries its elements' errors in proportion.", "The states at the Fermi level are averaged over about 0.1 eV.", "A label such as Ir1 counts that element's sites, in the structure's order.", "The formation energy is relative to fcc Ca, fcc Ir and diamond Si."], "values": {"formation_energy_eV_per_atom": -0.969, "energy_above_hull_meV_per_atom": 53, "cohesive_energy_eV_per_atom": 6.1, "band_gap_eV": 0.0, "states_at_fermi_level_per_eV_per_atom": 0.41, "unenhanced_sommerfeld_coefficient_mJ_per_K2_per_mol_of_atoms": 0.97, "density_g_per_cm3": 9.54, "volume_Å3_per_atom": 16.73, "magnetic_order": "none", "formation_energy_with_spin_orbit_eV_per_atom": -0.955, "band_gap_with_spin_orbit_eV": 0.0, "states_at_fermi_level_with_spin_orbit_per_eV_per_atom": 0.39, "dimensions_of_bonding": 3, "is_polar": false, "nearest_neighbours_Å": {"Ir–Si": 2.41, "Ca–Ir": 3.14}, "neighbours": {"Ca": "8 Ir (4 at 3.14 and 4 at 3.23 Å) and 8 Si (4 at 3.15 and 4 at 3.21 Å) [1 more Si at 3.75 Å]", "Ir1": "4 Si at 2.41 Å, 4 Ir at 2.90 Å and 4 Ca at 3.23 Å", "Ir2": "5 Si (4 at 2.42 and 1 at 2.44 Å) and 4 Ca at 3.14 Å", "Si1": "4 Ir at 2.42 Å, 4 Si at 2.90 Å and 4 Ca at 3.21 Å", "Si2": "5 Ir (4 at 2.41 and 1 at 2.44 Å) and 4 Ca at 3.15 Å [1 more Ca at 3.75 Å]"}, "lowest_mixture_of_other_formulas": [{"formula": "Ca3Ir4Si4", "space_group": "I-43m", "share_of_atoms": 0.673, "formation_energy_eV_per_atom": -0.969, "structure_is_from": "the Materials Project"}, {"formula": "Ir4Si5", "space_group": "P2_1/m", "share_of_atoms": 0.208, "formation_energy_eV_per_atom": -0.716, "structure_is_from": "the Materials Project"}, {"formula": "Ca5Ir19Si12", "space_group": "P-62m", "share_of_atoms": 0.119, "formation_energy_eV_per_atom": -0.89, "structure_is_by_analogy": true}], "energy_above_that_mixture_meV_per_atom": -63}, "structure": {"origin_choice": 2, "cell": {"a": 4.104, "c": 9.933}, "sites": [["Ca", "2c", 0.25, 0.25, 0.251], ["Ir", "2a", 0.75, 0.25, 0], ["Ir", "2c", 0.25, 0.25, 0.6284], ["Si", "2b", 0.75, 0.25, 0.5], ["Si", "2c", 0.25, 0.25, 0.8737]], "relaxed_in": "r²SCAN", "before_relaxation": {"source": "a calculated one, made by putting other elements into a structure from the Materials Project or the Crystallography Open Database and relaxing it with the learned potential PET-OMat", "space_group": "P4/nmm", "origin_choice": 2, "cell": {"a": 4.147, "c": 9.912}, "sites": [["Ca", "2c", 0.25, 0.25, 0.2522], ["Ir", "2a", 0.75, 0.25, 0], ["Ir", "2c", 0.25, 0.25, 0.628], ["Si", "2b", 0.75, 0.25, 0.5], ["Si", "2c", 0.25, 0.25, 0.8731]]}}, "notes_on_the_results": {"notes": ["The crystal lies 53 meV per atom above another structure of this formula, one built by analogy with a form of CaRh₂Si₂, in space group I4/mmm. That structure has a formation energy of −1.022 eV per atom and 16.7 Å³ per atom, and is listed with 5 atoms in its primitive cell. On its own mesh of k-points, that structure's gap is zero in r²SCAN.", "No lower state came from starting with parallel or opposed spins."]}, "run_times": {"relaxation_and_ground_state": ["The learned potential PET-MAD, first guess at the structure, which DFT may not use (10 atoms): 10 s on 4 vCPUs (AMD EPYC).", "Our DFT code, r²SCAN single point, 10 runs: from 7 s (10 atoms, 196 k-points, light settings) to 34 s (20 atoms, 98 k-points, spin-polarised, light settings) on 4 vCPUs (AMD EPYC), summing to 2.5 min.", "Our DFT code, r²SCAN single point, 2 runs (20 atoms, 108 k-points, spin-polarised, light settings): 15 to 16 s each on 16 vCPUs (AMD EPYC).", "Our DFT code, r²SCAN relaxation (10 atoms, 256 k-points, 5 steps): 11 s on 16 vCPUs (AMD EPYC).", "Our DFT code, r²SCAN single point with band energies (10 atoms, 256 k-points, bands at 148 k-points): 7 s on 16 vCPUs (AMD EPYC).", "Our DFT code, r²SCAN single point with density of states (10 atoms, 147 k-points, 1,176-point k-mesh for the density of states): 14 s on 4 vCPUs (AMD EPYC).", "Our DFT code, r²SCAN+SOC single point with density of states (10 atoms, 147 k-points, 1,176-point k-mesh for the density of states): 22 s on 16 vCPUs (AMD EPYC).", "Together these used 31 vCPU-minutes."]}}